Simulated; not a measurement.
{"formula": "Y3NiAl3", "space_group": "C2/m", "property": "orbital make-up of the electronic states", "method": {"name": "r²SCAN, with Löwdin's projections of the states", "program": "our DFT code", "known_error": "In our tests on 61 crystals, our DFT code and VASP agreed within 0.05 eV on a centre and 1 point on a share nine times in ten, but another choice of orbitals often changes a share by 10 to 60% of itself, and typically moves a centre by 0.1 eV, or by 0.3 for an early metal's d and 0.7 for a metal's p."}, "notes": ["Our DFT code projects the states on free atoms' orbitals, made orthogonal by Löwdin's method, and our own script averages over energy, so counts and shares are approximate.", "A shell's centre is the mean energy of the middle 80% of its filled states, over all its element's atoms, and its marks are the means around their 10% and 90% points. Its count includes its share of the bonds, so a formally empty shell has one too.", "Energies are from the Fermi level, and states are counted down to −12 eV, or −17 for Y 4d and Al 3p. A shell may have gaps between its marks, so its centre is a mean and needn't be a level. Weight in a distant band can pull a mark far out, and the centre too.", "Densities of states are of both spins, and are converged to about 5%, except beside narrow peaks and in dips. Those at the Fermi level are averaged over about 0.1 eV, so beside a steep edge they take in its tail.", "The rest of the states lies in shells that aren't named, such as most elements' outer s, or in no orbital, as between the atoms. Most metals' empty p shells aren't projected on, so their neighbours' counts and shares take in part of that weight.", "The d shell of Y is wide enough to take in part of the neighbours' states, so its weight in the filled states and at the Fermi level can be too high."], "caution": "The crystal's structure or ground state is in some doubt; see the notes after the results.", "structure": {"cell": {"a": 11.326, "b": 3.839, "c": 15.035, "beta": 107.44}, "sites": [["Y", "4i", 0.0182, 0, 0.3879], ["Y", "4i", 0.1211, 0, 0.9215], ["Y", "4i", 0.2437, 0, 0.2406], ["Ni", "4i", 0.2863, 0, 0.6228], ["Al", "4i", 0.3151, 0, 0.4619], ["Al", "4i", 0.4004, 0, 0.9226], ["Al", "4i", 0.4734, 0, 0.7676]], "relaxed_in": "r²SCAN", "starting_structure": "a calculated one from the Alexandria database"}, "values": {"filled_shells": {"Y 4d": {"electrons_per_atom": 2.0, "centre_eV": -1.69, "lower_mark_eV": -4.7, "upper_mark_eV": -0.2}, "Ni 3d": {"electrons_per_atom": 8.9, "centre_eV": -2.08, "lower_mark_eV": -2.9, "upper_mark_eV": -1.2}, "Al 3p": {"electrons_per_atom": 2.4, "centre_eV": -2.16, "lower_mark_eV": -5.2, "upper_mark_eV": -0.5}}, "states_at_the_fermi_level_per_eV_per_atom": 0.7, "mean_states_per_eV_per_atom_in_ranges_from_the_fermi_level": {"−1.5 to 0 eV": 0.77, "−0.3 to 0 eV": 0.79, "0 to 0.3 eV": 0.68, "0 to 1.5 eV": 0.68}, "shares_at_the_fermi_level_percent": {"Y 4d": 56, "Al 3p": 25, "Ni 3d": 10, "the rest": 9}, "states_at_the_fermi_level_per_eV_per_atom_of_its_element": {"Y 4d": 0.92, "Ni 3d": 0.48, "Al 3p": 0.4}}, "ground_state": {"method": "r²SCAN", "program": "our DFT code", "energy_above_hull_meV_per_atom": 46, "magnetic_order": "antiferromagnetic", "kind_of_order_is_decided_in_this_method": false}, "notes_on_the_results": {"notes": ["Within 1.5 eV of the Fermi level the density of states, per eV and atom and averaged over about 0.1 eV, is highest (0.90) at +0.60 eV. Within 1.5 eV of the Fermi level it is lowest (0.38) at the upper end of that range.", "The remaining notes are on the crystal's structure and ground state.", "The magnetic order is undecided, since the lowest states are too close to rank with confidence. DFT often gives a metal weak moments that the real one lacks, so this one's may not be real."]}, "run_times": {"this_property": ["Our DFT code, r²SCAN single point with density of states (28 atoms, 300 k-points, 972-point k-mesh for the density of states, spin-polarised): 6.5 min on 16 vCPUs (AMD EPYC)."]}}